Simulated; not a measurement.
{"material": "amorphous Al₀.₇B₀.₃O₁.₅ on GaN", "family": "amorphous insulators on GaN and silicon carbide", "design": {"channel": "GaN", "host": "Al", "guest": "B", "share": 0.3, "nitrogen": 0}, "what": "one periodic stack of amorphous Al₀.₇B₀.₃O₁.₅ and GaN(0001), with two interfaces", "formula": "Al38Ga120B16H18N120O90", "method": "Quenched from the melt with the learned potential PET-MAD, and partly relaxed in r²SCAN with the channel's inner planes held. The barriers use this stack's line-up, HSE06 edges for the channel, and dielectric-dependent PBE0 edges for the vibrating glass. The channel is two mirrored halves, whose backs are capped with hydrogen and face each other across a gap.", "check_against_measurements": {"summary": "Barriers for holes were compared with 18 photoemission values from three groups, mostly of simple oxides on GaN. A change of insulator within one group's values was 0.63 eV off, against 1.03 eV for predicting no change, but among the metal oxides alone it was hardly better than predicting no change. Barriers for electrons failed the same check (1.6 eV off, no better than no change), and oxynitrides, the interface's own dipole and the other properties are unchecked.", "properties": {"barrier for holes": {"bar": "missed, with an error in a change of 0.63 eV, where 0.5 was allowed and predicting no change gives 1.03", "least_change_taken_as_resolved": "0.65 eV"}}, "failed": {"barrier for electrons": "an error in a change of 1.63 eV, against a bar of 0.50 and 1.60 for predicting no change"}}, "known_limit": "Against 12 measured cases on GaN and SiC, ten of this method's conduction edges were within about 0.8 eV, as often high as low. MgO's was about 3 eV too low, and that of an oxide of Al and Ti 1.5 eV too high. So a change in the barrier for electrons between insulators was no better than predicting none.", "caveats": ["By our own rule, a cell is partly crystallised if its cations' strongest Bragg peak is over half a perfect crystal's. Glassy ones have 0.15 to 0.4 of it, and some lie between.", "The hybrid's gaps of these glasses can miss those of real films by about 2 eV either way. Silica's is 9.9 eV against a measured 8.9 (Afanas'ev and Stesmans, 2000), and MgO's barriers on GaN are 2.3 eV for holes and 0.1 for electrons, against a measured 1.2 and 2.8 (Supardan and colleagues, 2019)."], "against_photoemission": "This very pair wasn't compared. In the check's Al₂O₃ on GaN, the insulator's conduction edge over the channel's valence edge is 0.13 eV above the median of 3 series of measurements (whose values span 0.8 eV), and the barrier for holes is within 0.1 eV of the median of 2 series of measurements (whose values span 0.8 eV). This design may miss by another amount.", "quench_ps": 13.8, "partly_crystallised": false, "strongest_bragg_peak_of_the_cations": 0.178, "barriers_ev": {"electrons": 3.645, "holes": 1.361}, "r2scan_gap_at_one_k_point_ev": 1.02, "largest_force_left_ev_angstrom": 0.066, "structure_from_learned_potential": {"lattice_angstrom": [[9.567, 5.524, 0.0], [-9.567, 5.524, 0.0], [0.0, 0.0, 47.325]], "sites_fractional": [["Ga", 0.0048, 0.5031, 0.5944], ["Ga", 0.1649, 0.8343, 0.5922], ["Ga", 0.0025, 0.0057, 0.5927], ["Ga", 0.1665, 0.3344, 0.5934], ["Ga", 0.3332, 0.6653, 0.5933], ["Ga", 0.3339, 0.1708, 0.5921], ["Ga", 0.5007, 0.5001, 0.5915], ["Ga", 0.665, 0.8324, 0.5901], ["Ga", 0.496, 0.9998, 0.5913], ["Ga", 0.6652, 0.3363, 0.5933], ["Ga", 0.8371, 0.671, 0.5931], ["Ga", 0.8291, 0.1686, 0.5928], ["N", 0.1704, 0.6701, 0.5793], ["N", 0.3294, 0.0021, 0.5788], ["N", 0.1671, 0.1702, 0.5789], ["N", 0.3333, 0.4997, 0.579], ["N", 0.4976, 0.8325, 0.579], ["N", 0.5013, 0.3357, 0.5785], ["N", 0.6688, 0.6668, 0.5788], ["N", 0.8317, 0.0019, 0.5794], ["N", 0.6631, 0.1681, 0.5793], ["N", 0.8363, 0.5018, 0.5805], ["N", 0.0008, 0.8387, 0.5789], ["N", 0.9985, 0.3325, 0.5799], ["Ga", 0.1672, 0.6669, 0.5382], ["Ga", 0.3322, 0.0002, 0.5378], ["Ga", 0.1667, 0.1673, 0.538], ["Ga", 0.333, 0.4997, 0.5379], ["Ga", 0.499, 0.8327, 0.5377], ["Ga", 0.5004, 0.3335, 0.5376], ["Ga", 0.6674, 0.6663, 0.5376], ["Ga", 0.8338, 0.0008, 0.538], ["Ga", 0.6664, 0.1672, 0.538], ["Ga", 0.8341, 0.5002, 0.5388], ["Ga", 0.0001, 0.8342, 0.5379], ["Ga", 0.0001, 0.3334, 0.5385], ["N", 0.0, 0.5, 0.5245], ["N", 0.1667, 0.8333, 0.5245], ["N", 0.0, 0.0, 0.5245], ["N", 0.1667, 0.3333, 0.5245], ["N", 0.3333, 0.6667, 0.5245], ["N", 0.3333, 0.1667, 0.5245], ["N", 0.5, 0.5, 0.5245], ["N", 0.6667, 0.8333, 0.5245], ["N", 0.5, 0.0, 0.5245], ["N", 0.6667, 0.3333, 0.5245], ["N", 0.8333, 0.6667, 0.5245], ["N", 0.8333, 0.1667, 0.5245], ["Ga", 0.0, 0.5, 0.4831], ["Ga", 0.1667, 0.8333, 0.4831], ["Ga", 0.0, 0.0, 0.4831], ["Ga", 0.1667, 0.3333, 0.4831], ["Ga", 0.3333, 0.6667, 0.4831], ["Ga", 0.3333, 0.1667, 0.4831], ["Ga", 0.5, 0.5, 0.4831], ["Ga", 0.6667, 0.8333, 0.4831], ["Ga", 0.5, 0.0, 0.4831], ["Ga", 0.6667, 0.3333, 0.4831], ["Ga", 0.8333, 0.6667, 0.4831], ["Ga", 0.8333, 0.1667, 0.4831], ["N", 0.1667, 0.6667, 0.4696], ["N", 0.3333, 1.0, 0.4696], ["N", 0.1667, 0.1667, 0.4696], ["N", 0.3333, 0.5, 0.4696], ["N", 0.5, 0.8333, 0.4696], ["N", 0.5, 0.3333, 0.4696], ["N", 0.6667, 0.6667, 0.4696], ["N", 0.8333, 1.0, 0.4696], ["N", 0.6667, 0.1667, 0.4696], ["N", 0.8333, 0.5, 0.4696], ["N", 0.0, 0.8333, 0.4696], ["N", 1.0, 0.3333, 0.4696], ["Ga", 0.1667, 0.6667, 0.4282], ["Ga", 0.3333, 1.0, 0.4282], ["Ga", 0.1667, 0.1667, 0.4282], ["Ga", 0.3333, 0.5, 0.4282], ["Ga", 0.5, 0.8333, 0.4282], ["Ga", 0.5, 0.3333, 0.4282], ["Ga", 0.6667, 0.6667, 0.4282], ["Ga", 0.8333, 1.0, 0.4282], ["Ga", 0.6667, 0.1667, 0.4282], ["Ga", 0.8333, 0.5, 0.4282], ["Ga", 0.0, 0.8333, 0.4282], ["Ga", 1.0, 0.3333, 0.4282], ["N", 0.0, 0.5, 0.4147], ["N", 0.1667, 0.8333, 0.4147], ["N", 0.0, 0.0, 0.4147], ["N", 0.1667, 0.3333, 0.4147], ["N", 0.3333, 0.6667, 0.4147], ["N", 0.3333, 0.1667, 0.4147], ["N", 0.5, 0.5, 0.4147], ["N", 0.6667, 0.8333, 0.4147], ["N", 0.5, 0.0, 0.4147], ["N", 0.6667, 0.3333, 0.4147], ["N", 0.8333, 0.6667, 0.4147], ["N", 0.8333, 0.1667, 0.4147], ["Ga", 0.0, 0.5, 0.3734], ["Ga", 0.1667, 0.8333, 0.3734], ["Ga", 0.0, 0.0, 0.3734], ["Ga", 0.1667, 0.3333, 0.3734], ["Ga", 0.3333, 0.6667, 0.3734], ["Ga", 0.3333, 0.1667, 0.3734], ["Ga", 0.5, 0.5, 0.3734], ["Ga", 0.6667, 0.8333, 0.3734], ["Ga", 0.5, 0.0, 0.3734], ["Ga", 0.6667, 0.3333, 0.3734], ["Ga", 0.8333, 0.6667, 0.3734], ["Ga", 0.8333, 0.1667, 0.3734], ["N", 0.1667, 0.6667, 0.3598], ["N", 0.3333, 1.0, 0.3598], ["N", 0.1667, 0.1667, 0.3598], ["N", 0.3333, 0.5, 0.3598], ["N", 0.5, 0.8333, 0.3598], ["N", 0.5, 0.3333, 0.3598], ["N", 0.6667, 0.6667, 0.3598], ["N", 0.8333, 1.0, 0.3598], ["N", 0.6667, 0.1667, 0.3598], ["N", 0.8333, 0.5, 0.3598], ["N", 0.0, 0.8333, 0.3598], ["N", 1.0, 0.3333, 0.3598], ["H", 0.3333, 1.0, 0.3383], ["H", 0.1667, 0.1667, 0.3383], ["H", 0.3333, 0.5, 0.3383], ["H", 0.5, 0.8333, 0.3383], ["H", 0.6667, 0.6667, 0.3383], ["H", 0.6667, 0.1667, 0.3383], ["H", 0.8333, 0.5, 0.3383], ["H", 0.0, 0.8333, 0.3383], ["H", 1.0, 0.3333, 0.3383], ["Ga", 0.9981, 0.494, 0.0018], ["Ga", 0.1652, 0.8338, 0.001], ["Ga", 0.9989, 0.995, 0.0008], ["Ga", 0.1648, 0.3297, 0.0023], ["Ga", 0.3351, 0.6608, 0.0024], ["Ga", 0.336, 0.1582, 0.9975], ["Ga", 0.4971, 0.4902, 0.0015], ["Ga", 0.6642, 0.8326, 0.0001], ["Ga", 0.4903, 0.9897, 0.9996], ["Ga", 0.669, 0.3336, 0.0008], ["Ga", 0.8391, 0.6674, 0.0003], ["Ga", 0.8344, 0.1631, 0.0008], ["N", 0.1666, 0.6639, 0.0124], ["N", 0.3328, 0.9977, 0.0147], ["N", 0.1697, 0.1626, 0.0117], ["N", 0.3329, 0.4939, 0.0153], ["N", 0.4997, 0.8302, 0.0146], ["N", 0.499, 0.325, 0.0139], ["N", 0.6661, 0.6636, 0.0112], ["N", 0.8317, 0.996, 0.0141], ["N", 0.6634, 0.1608, 0.0112], ["N", 0.8337, 0.4988, 0.0145], ["N", 0.9984, 0.8313, 0.0153], ["N", 0.9982, 0.3285, 0.0151], ["Ga", 0.1667, 0.6669, 0.0548], ["Ga", 0.3336, 0.0005, 0.0552], ["Ga", 0.1679, 0.1656, 0.0543], ["Ga", 0.3335, 0.4993, 0.0559], ["Ga", 0.5005, 0.8337, 0.0554], ["Ga", 0.4993, 0.3313, 0.055], ["Ga", 0.667, 0.6667, 0.0543], ["Ga", 0.8332, 0.9994, 0.0551], ["Ga", 0.6659, 0.1656, 0.0542], ["Ga", 0.8332, 0.5001, 0.0554], ["Ga", 0.9998, 0.8331, 0.0556], ["Ga", 0.9997, 0.3326, 0.0558], ["N", 0.0, 0.5, 0.0684], ["N", 0.1667, 0.8333, 0.0684], ["N", 0.0, 0.0, 0.0684], ["N", 0.1667, 0.3333, 0.0684], ["N", 0.3333, 0.6667, 0.0684], ["N", 0.3333, 0.1667, 0.0684], ["N", 0.5, 0.5, 0.0684], ["N", 0.6667, 0.8333, 0.0684], ["N", 0.5, 0.0, 0.0684], ["N", 0.6667, 0.3333, 0.0684], ["N", 0.8333, 0.6667, 0.0684], ["N", 0.8333, 0.1667, 0.0684], ["Ga", 0.0, 0.5, 0.1098], ["Ga", 0.1667, 0.8333, 0.1098], ["Ga", 0.0, 0.0, 0.1098], ["Ga", 0.1667, 0.3333, 0.1098], ["Ga", 0.3333, 0.6667, 0.1098], ["Ga", 0.3333, 0.1667, 0.1098], ["Ga", 0.5, 0.5, 0.1098], ["Ga", 0.6667, 0.8333, 0.1098], ["Ga", 0.5, 0.0, 0.1098], ["Ga", 0.6667, 0.3333, 0.1098], ["Ga", 0.8333, 0.6667, 0.1098], ["Ga", 0.8333, 0.1667, 0.1098], ["N", 0.1667, 0.6667, 0.1233], ["N", 0.3333, 1.0, 0.1233], ["N", 0.1667, 0.1667, 0.1233], ["N", 0.3333, 0.5, 0.1233], ["N", 0.5, 0.8333, 0.1233], ["N", 0.5, 0.3333, 0.1233], ["N", 0.6667, 0.6667, 0.1233], ["N", 0.8333, 1.0, 0.1233], ["N", 0.6667, 0.1667, 0.1233], ["N", 0.8333, 0.5, 0.1233], ["N", 0.0, 0.8333, 0.1233], ["N", 1.0, 0.3333, 0.1233], ["Ga", 0.1667, 0.6667, 0.1646], ["Ga", 0.3333, 1.0, 0.1646], ["Ga", 0.1667, 0.1667, 0.1646], ["Ga", 0.3333, 0.5, 0.1646], ["Ga", 0.5, 0.8333, 0.1646], ["Ga", 0.5, 0.3333, 0.1646], ["Ga", 0.6667, 0.6667, 0.1646], ["Ga", 0.8333, 1.0, 0.1646], ["Ga", 0.6667, 0.1667, 0.1646], ["Ga", 0.8333, 0.5, 0.1646], ["Ga", 0.0, 0.8333, 0.1646], ["Ga", 1.0, 0.3333, 0.1646], ["N", 0.0, 0.5, 0.1782], ["N", 0.1667, 0.8333, 0.1782], ["N", 0.0, 0.0, 0.1782], ["N", 0.1667, 0.3333, 0.1782], ["N", 0.3333, 0.6667, 0.1782], ["N", 0.3333, 0.1667, 0.1782], ["N", 0.5, 0.5, 0.1782], ["N", 0.6667, 0.8333, 0.1782], ["N", 0.5, 0.0, 0.1782], ["N", 0.6667, 0.3333, 0.1782], ["N", 0.8333, 0.6667, 0.1782], ["N", 0.8333, 0.1667, 0.1782], ["Ga", 0.0, 0.5, 0.2195], ["Ga", 0.1667, 0.8333, 0.2195], ["Ga", 0.0, 0.0, 0.2195], ["Ga", 0.1667, 0.3333, 0.2195], ["Ga", 0.3333, 0.6667, 0.2195], ["Ga", 0.3333, 0.1667, 0.2195], ["Ga", 0.5, 0.5, 0.2195], ["Ga", 0.6667, 0.8333, 0.2195], ["Ga", 0.5, 0.0, 0.2195], ["Ga", 0.6667, 0.3333, 0.2195], ["Ga", 0.8333, 0.6667, 0.2195], ["Ga", 0.8333, 0.1667, 0.2195], ["N", 0.1667, 0.6667, 0.233], ["N", 0.3333, 1.0, 0.233], ["N", 0.1667, 0.1667, 0.233], ["N", 0.3333, 0.5, 0.233], ["N", 0.5, 0.8333, 0.233], ["N", 0.5, 0.3333, 0.233], ["N", 0.6667, 0.6667, 0.233], ["N", 0.8333, 1.0, 0.233], ["N", 0.6667, 0.1667, 0.233], ["N", 0.8333, 0.5, 0.233], ["N", 0.0, 0.8333, 0.233], ["N", 1.0, 0.3333, 0.233], ["H", 0.3333, 1.0, 0.2546], ["H", 0.1667, 0.1667, 0.2546], ["H", 0.3333, 0.5, 0.2546], ["H", 0.5, 0.8333, 0.2546], ["H", 0.6667, 0.6667, 0.2546], ["H", 0.6667, 0.1667, 0.2546], ["H", 0.8333, 0.5, 0.2546], ["H", 0.0, 0.8333, 0.2546], ["H", 1.0, 0.3333, 0.2546], ["O", 0.3351, 0.9558, 0.6727], ["Al", 0.38, 0.9013, 0.759], ["Al", 0.2825, 0.2161, 0.8241], ["Al", 0.5029, 0.8771, 0.834], ["O", 0.2143, 0.8829, 0.7618], ["O", 0.7281, 0.842, 0.8779], ["O", 0.8525, 0.8143, 0.9196], ["O", 0.3333, 0.2612, 0.7819], ["Al", 0.1406, 0.5397, 0.7083], ["Al", 0.3405, 0.503, 0.7441], ["O", 0.6423, 0.3241, 0.6321], ["O", 0.8234, 0.0103, 0.91], ["O", 0.445, 0.7085, 0.8194], ["O", 0.123, 0.8055, 0.631], ["B", 0.4467, 0.8949, 0.8963], ["Al", 0.1852, 0.7919, 0.6662], ["O", 0.3709, 0.3145, 0.6747], ["O", 0.6395, 0.4846, 0.6799], ["O", 0.9565, 0.4477, 0.9636], ["O", 0.2359, 0.6739, 0.6793], ["O", 0.9448, 0.1611, 0.8629], ["O", 0.4255, 0.9224, 0.963], ["O", 0.0906, 0.406, 0.6824], ["O", 0.2942, 0.1686, 0.7336], ["B", 0.0528, 0.2542, 0.7472], ["O", 0.5402, 0.3635, 0.9115], ["Al", 0.0009, 0.3281, 0.9467], ["O", 0.5119, 0.9023, 0.8715], ["O", 0.3304, 0.4929, 0.9143], ["Al", 0.3044, 0.9685, 0.9392], ["O", 0.808, 0.533, 0.7161], ["O", 0.8911, 0.536, 0.913], ["Al", 0.2865, 0.2822, 0.7087], ["O", 0.7159, 0.1651, 0.8751], ["B", 0.3444, 0.0039, 0.836], ["O", 0.188, 0.344, 0.7355], ["Al", 0.0186, 0.3382, 0.8755], ["O", 0.2507, 0.9272, 0.8568], ["O", 0.5276, 0.0634, 0.7648], ["O", 0.235, 0.2432, 0.8648], ["O", 0.6568, 0.874, 0.9604], ["B", 0.7708, 0.5371, 0.7948], ["O", 0.5672, 0.18, 0.7208], ["O", 0.1626, 0.3655, 0.9637], ["O", 0.0999, 0.1098, 0.8214], ["O", 0.3399, 0.2045, 0.6302], ["Al", 0.8296, 0.6794, 0.7387], ["Al", 0.8536, 0.446, 0.7441], ["O", 0.8304, 0.5679, 0.7674], ["O", 0.7321, 0.2869, 0.7572], ["O", 0.6763, 0.3781, 0.9619], ["Al", 0.9987, 0.8431, 0.9423], ["O", 0.1405, 0.8984, 0.9161], ["O", 0.6837, 0.3604, 0.8618], ["O", 0.4096, 0.9474, 0.8211], ["O", 0.4109, 0.5593, 0.7783], ["Al", 0.5147, 0.3648, 0.6501], ["B", 0.6087, 0.176, 0.7483], ["Al", 0.6078, 0.4459, 0.8807], ["O", 0.0099, 0.7396, 0.673], ["O", 0.7959, 0.1647, 0.6848], ["O", 0.9496, 0.1857, 0.7287], ["O", 0.5225, 0.5154, 0.6313], ["Al", 0.8301, 0.9961, 0.9467], ["Al", 0.7323, 0.2454, 0.6564], ["O", 0.4184, 0.7686, 0.9121], ["B", 0.4153, 0.6843, 0.7916], ["Al", 0.1728, 0.4958, 0.6491], ["Al", 0.9834, 0.2221, 0.6931], ["Al", 0.4203, 0.7564, 0.7004], ["Al", 0.0093, 0.0788, 0.7896], ["O", 0.5051, 0.6652, 0.6817], ["O", 0.1809, 0.3463, 0.6332], ["O", 0.1215, 0.1856, 0.685], ["Al", 0.2128, 0.2224, 0.6518], ["O", 0.9606, 0.966, 0.9624], ["O", 0.6886, 0.6898, 0.7275], ["O", 0.0217, 0.4968, 0.7344], ["O", 0.3757, 0.136, 0.8298], ["O", 0.4344, 0.4488, 0.7229], ["O", 0.8404, 0.9544, 0.7955], ["Al", 0.8458, 0.5052, 0.9479], ["O", 0.3818, 0.6467, 0.9648], ["O", 0.004, 0.9419, 0.8725], ["O", 0.8016, 0.3977, 0.6771], ["O", 0.4164, 0.9821, 0.91], ["O", 0.6309, 0.4883, 0.7969], ["O", 0.0113, 0.3304, 0.9116], ["Al", 0.332, 0.4787, 0.9493], ["Al", 0.0656, 0.1036, 0.8581], ["Al", 0.3289, 0.4259, 0.8606], ["O", 0.3129, 0.6122, 0.7229], ["O", 0.8881, 0.6707, 0.9623], ["O", 0.694, 0.961, 0.8328], ["Al", 0.5756, 0.5753, 0.703], ["O", 0.3495, 0.6346, 0.6325], ["O", 0.8562, 0.5588, 0.817], ["B", 0.1097, 0.9061, 0.7573], ["O", 0.7118, 0.7569, 0.824], ["B", 0.7539, 0.4721, 0.6899], ["O", 0.387, 0.8755, 0.7212], ["O", 0.9865, 0.8292, 0.7448], ["Al", 0.8235, 0.9906, 0.6417], ["O", 0.3637, 0.401, 0.8249], ["O", 0.9955, 0.0395, 0.6309], ["O", 0.8636, 0.6941, 0.6315], ["O", 0.1587, 0.8825, 0.9648], ["O", 0.1323, 0.0416, 0.7695], ["O", 0.665, 0.8282, 0.6302], ["O", 0.5844, 0.9392, 0.6916], ["O", 0.5103, 0.5317, 0.8687], ["O", 0.0448, 0.2363, 0.7753], ["B", 0.7257, 0.0176, 0.6863], ["B", 0.2634, 0.1632, 0.7609], ["Al", 0.1092, 0.8693, 0.8784], ["O", 0.4504, 0.4319, 0.9637], ["Al", 0.8607, 0.541, 0.8531], ["O", 0.9032, 0.3953, 0.8615], ["Al", 0.5187, 0.6671, 0.6445], ["O", 0.7933, 0.1412, 0.632], ["O", 0.0191, 0.6742, 0.874], ["O", 0.8723, 0.1624, 0.9619], ["Al", 0.2669, 0.5914, 0.8994], ["B", 0.9853, 0.7417, 0.6449], ["O", 0.4353, 0.9567, 0.628], ["O", 0.202, 0.4803, 0.8679], ["B", 0.7583, 0.2935, 0.8665], ["O", 0.7587, 0.6057, 0.8698], ["Al", 0.4848, 0.0326, 0.701], ["Al", 0.4788, 0.8105, 0.9476], ["B", 0.7511, 0.8892, 0.8165], ["Al", 0.5076, 0.3233, 0.9456], ["B", 0.0173, 0.6096, 0.8999], ["Al", 0.756, 0.0309, 0.8697], ["O", 0.1379, 0.6254, 0.9105], ["O", 0.0447, 0.5106, 0.6314], ["O", 0.8079, 0.9654, 0.6782], ["O", 0.3804, 0.1509, 0.958], ["Al", 0.6705, 0.6878, 0.8573], ["O", 0.5519, 0.1267, 0.6657], ["B", 0.4407, 0.0182, 0.6522], ["Al", 0.4604, 0.4408, 0.7938], ["B", 0.8189, 0.8839, 0.9009], ["O", 0.3914, 0.7622, 0.7738]]}, "structure_after_r2scan": {"lattice_angstrom": [[9.567, 5.524, 0.0], [-9.567, 5.524, 0.0], [0.0, 0.0, 47.325]], "sites_fractional": [["Ga", 0.0031, 0.5023, 0.594], ["Ga", 0.1656, 0.8363, 0.5925], ["Ga", 0.9992, 0.0058, 0.5927], ["Ga", 0.1663, 0.333, 0.5932], ["Ga", 0.3323, 0.667, 0.5932], ["Ga", 0.3281, 0.167, 0.5928], ["Ga", 0.5016, 0.5035, 0.5923], ["Ga", 0.6656, 0.8352, 0.5902], ["Ga", 0.4964, 0.0031, 0.5924], ["Ga", 0.6646, 0.3392, 0.5937], ["Ga", 0.8397, 0.6731, 0.5935], ["Ga", 0.8291, 0.171, 0.5929], ["N", 0.1689, 0.6704, 0.5796], ["N", 0.3302, 0.002, 0.5789], ["N", 0.1646, 0.1698, 0.5784], ["N", 0.3339, 0.5016, 0.5793], ["N", 0.4967, 0.8349, 0.5795], ["N", 0.498, 0.336, 0.5796], ["N", 0.6702, 0.6691, 0.5793], ["N", 0.8292, 0.0039, 0.5786], ["N", 0.6626, 0.1713, 0.5796], ["N", 0.8358, 0.5031, 0.5803], ["N", 0.0017, 0.84, 0.5789], ["N", 0.9994, 0.3331, 0.5796], ["Ga", 0.167, 0.6671, 0.5383], ["Ga", 0.3324, 0.0002, 0.538], ["Ga", 0.1664, 0.1672, 0.5379], ["Ga", 0.3332, 0.4998, 0.5382], ["Ga", 0.4988, 0.8334, 0.538], ["Ga", 0.4997, 0.3334, 0.5383], ["Ga", 0.6677, 0.6666, 0.538], ["Ga", 0.8335, 0.0012, 0.5378], ["Ga", 0.6662, 0.1675, 0.5383], ["Ga", 0.834, 0.5004, 0.5388], ["Ga", 0.0003, 0.8345, 0.5381], ["Ga", 0.0001, 0.3332, 0.5385], ["N", 0.0, 0.5, 0.5245], ["N", 0.1667, 0.8333, 0.5245], ["N", 0.0, 0.0, 0.5245], ["N", 0.1667, 0.3333, 0.5245], ["N", 0.3333, 0.6667, 0.5245], ["N", 0.3333, 0.1667, 0.5245], ["N", 0.5, 0.5, 0.5245], ["N", 0.6667, 0.8333, 0.5245], ["N", 0.5, 0.0, 0.5245], ["N", 0.6667, 0.3333, 0.5245], ["N", 0.8333, 0.6667, 0.5245], ["N", 0.8333, 0.1667, 0.5245], ["Ga", 0.0, 0.5, 0.4831], ["Ga", 0.1667, 0.8333, 0.4831], ["Ga", 0.0, 0.0, 0.4831], ["Ga", 0.1667, 0.3333, 0.4831], ["Ga", 0.3333, 0.6667, 0.4831], ["Ga", 0.3333, 0.1667, 0.4831], ["Ga", 0.5, 0.5, 0.4831], ["Ga", 0.6667, 0.8333, 0.4831], ["Ga", 0.5, 0.0, 0.4831], ["Ga", 0.6667, 0.3333, 0.4831], ["Ga", 0.8333, 0.6667, 0.4831], ["Ga", 0.8333, 0.1667, 0.4831], ["N", 0.1667, 0.6667, 0.4696], ["N", 0.3333, 1.0, 0.4696], ["N", 0.1667, 0.1667, 0.4696], ["N", 0.3333, 0.5, 0.4696], ["N", 0.5, 0.8333, 0.4696], ["N", 0.5, 0.3333, 0.4696], ["N", 0.6667, 0.6667, 0.4696], ["N", 0.8333, 1.0, 0.4696], ["N", 0.6667, 0.1667, 0.4696], ["N", 0.8333, 0.5, 0.4696], ["N", 0.0, 0.8333, 0.4696], ["N", 1.0, 0.3333, 0.4696], ["Ga", 0.1667, 0.6667, 0.4282], ["Ga", 0.3333, 1.0, 0.4282], ["Ga", 0.1667, 0.1667, 0.4282], ["Ga", 0.3333, 0.5, 0.4282], ["Ga", 0.5, 0.8333, 0.4282], ["Ga", 0.5, 0.3333, 0.4282], ["Ga", 0.6667, 0.6667, 0.4282], ["Ga", 0.8333, 1.0, 0.4282], ["Ga", 0.6667, 0.1667, 0.4282], ["Ga", 0.8333, 0.5, 0.4282], ["Ga", 0.0, 0.8333, 0.4282], ["Ga", 1.0, 0.3333, 0.4282], ["N", 0.0, 0.5, 0.4147], ["N", 0.1667, 0.8333, 0.4147], ["N", 0.0, 0.0, 0.4147], ["N", 0.1667, 0.3333, 0.4147], ["N", 0.3333, 0.6667, 0.4147], ["N", 0.3333, 0.1667, 0.4147], ["N", 0.5, 0.5, 0.4147], ["N", 0.6667, 0.8333, 0.4147], ["N", 0.5, 0.0, 0.4147], ["N", 0.6667, 0.3333, 0.4147], ["N", 0.8333, 0.6667, 0.4147], ["N", 0.8333, 0.1667, 0.4147], ["Ga", 0.0, 0.5, 0.3734], ["Ga", 0.1667, 0.8333, 0.3734], ["Ga", 0.0, 0.0, 0.3734], ["Ga", 0.1667, 0.3333, 0.3734], ["Ga", 0.3333, 0.6667, 0.3734], ["Ga", 0.3333, 0.1667, 0.3734], ["Ga", 0.5, 0.5, 0.3734], ["Ga", 0.6667, 0.8333, 0.3734], ["Ga", 0.5, 0.0, 0.3734], ["Ga", 0.6667, 0.3333, 0.3734], ["Ga", 0.8333, 0.6667, 0.3734], ["Ga", 0.8333, 0.1667, 0.3734], ["N", 0.1667, 0.6667, 0.3598], ["N", 0.3333, 1.0, 0.3598], ["N", 0.1667, 0.1667, 0.3598], ["N", 0.3333, 0.5, 0.3598], ["N", 0.5, 0.8333, 0.3598], ["N", 0.5, 0.3333, 0.3598], ["N", 0.6667, 0.6667, 0.3598], ["N", 0.8333, 1.0, 0.3598], ["N", 0.6667, 0.1667, 0.3598], ["N", 0.8333, 0.5, 0.3598], ["N", 0.0, 0.8333, 0.3598], ["N", 1.0, 0.3333, 0.3598], ["H", 0.3333, 1.0, 0.3383], ["H", 0.1667, 0.1667, 0.3383], ["H", 0.3333, 0.5, 0.3383], ["H", 0.5, 0.8333, 0.3383], ["H", 0.6667, 0.6667, 0.3383], ["H", 0.6667, 0.1667, 0.3383], ["H", 0.8333, 0.5, 0.3383], ["H", 0.0, 0.8333, 0.3383], ["H", 1.0, 0.3333, 0.3383], ["Ga", 0.9986, 0.4933, 0.001], ["Ga", 0.1671, 0.8344, 0.001], ["Ga", 0.0009, 0.9972, 0.0014], ["Ga", 0.1658, 0.331, 0.0015], ["Ga", 0.3369, 0.6627, 0.0021], ["Ga", 0.3379, 0.1604, 0.9974], ["Ga", 0.498, 0.4918, 0.0012], ["Ga", 0.6676, 0.8351, 0.9992], ["Ga", 0.4931, 0.9921, 0.9992], ["Ga", 0.6707, 0.3349, 0.0001], ["Ga", 0.8408, 0.669, 1.0], ["Ga", 0.8363, 0.1619, 0.9989], ["N", 0.1674, 0.6636, 0.0123], ["N", 0.335, 0.9994, 0.0145], ["N", 0.1724, 0.1654, 0.012], ["N", 0.3339, 0.4952, 0.0151], ["N", 0.5022, 0.8319, 0.0143], ["N", 0.5011, 0.3269, 0.0137], ["N", 0.6676, 0.665, 0.0111], ["N", 0.8328, 0.9971, 0.0141], ["N", 0.6666, 0.1627, 0.0108], ["N", 0.8354, 0.5, 0.0142], ["N", 0.0006, 0.8322, 0.0153], ["N", 0.9985, 0.328, 0.0146], ["Ga", 0.1665, 0.6665, 0.0546], ["Ga", 0.3339, 0.0008, 0.055], ["Ga", 0.1684, 0.1664, 0.0542], ["Ga", 0.3333, 0.4993, 0.0557], ["Ga", 0.501, 0.834, 0.0551], ["Ga", 0.4996, 0.3315, 0.0547], ["Ga", 0.6672, 0.6671, 0.054], ["Ga", 0.8329, 0.9998, 0.0549], ["Ga", 0.6666, 0.1658, 0.0537], ["Ga", 0.8334, 0.5002, 0.0551], ["Ga", 0.9999, 0.8331, 0.0555], ["Ga", 0.9994, 0.3323, 0.0553], ["N", 0.0, 0.5, 0.0684], ["N", 0.1667, 0.8333, 0.0684], ["N", 0.0, 0.0, 0.0684], ["N", 0.1667, 0.3333, 0.0684], ["N", 0.3333, 0.6667, 0.0684], ["N", 0.3333, 0.1667, 0.0684], ["N", 0.5, 0.5, 0.0684], ["N", 0.6667, 0.8333, 0.0684], ["N", 0.5, 0.0, 0.0684], ["N", 0.6667, 0.3333, 0.0684], ["N", 0.8333, 0.6667, 0.0684], ["N", 0.8333, 0.1667, 0.0684], ["Ga", 0.0, 0.5, 0.1098], ["Ga", 0.1667, 0.8333, 0.1098], ["Ga", 0.0, 0.0, 0.1098], ["Ga", 0.1667, 0.3333, 0.1098], ["Ga", 0.3333, 0.6667, 0.1098], ["Ga", 0.3333, 0.1667, 0.1098], ["Ga", 0.5, 0.5, 0.1098], ["Ga", 0.6667, 0.8333, 0.1098], ["Ga", 0.5, 0.0, 0.1098], ["Ga", 0.6667, 0.3333, 0.1098], ["Ga", 0.8333, 0.6667, 0.1098], ["Ga", 0.8333, 0.1667, 0.1098], ["N", 0.1667, 0.6667, 0.1233], ["N", 0.3333, 1.0, 0.1233], ["N", 0.1667, 0.1667, 0.1233], ["N", 0.3333, 0.5, 0.1233], ["N", 0.5, 0.8333, 0.1233], ["N", 0.5, 0.3333, 0.1233], ["N", 0.6667, 0.6667, 0.1233], ["N", 0.8333, 1.0, 0.1233], ["N", 0.6667, 0.1667, 0.1233], ["N", 0.8333, 0.5, 0.1233], ["N", 0.0, 0.8333, 0.1233], ["N", 1.0, 0.3333, 0.1233], ["Ga", 0.1667, 0.6667, 0.1646], ["Ga", 0.3333, 1.0, 0.1646], ["Ga", 0.1667, 0.1667, 0.1646], ["Ga", 0.3333, 0.5, 0.1646], ["Ga", 0.5, 0.8333, 0.1646], ["Ga", 0.5, 0.3333, 0.1646], ["Ga", 0.6667, 0.6667, 0.1646], ["Ga", 0.8333, 1.0, 0.1646], ["Ga", 0.6667, 0.1667, 0.1646], ["Ga", 0.8333, 0.5, 0.1646], ["Ga", 0.0, 0.8333, 0.1646], ["Ga", 1.0, 0.3333, 0.1646], ["N", 0.0, 0.5, 0.1782], ["N", 0.1667, 0.8333, 0.1782], ["N", 0.0, 0.0, 0.1782], ["N", 0.1667, 0.3333, 0.1782], ["N", 0.3333, 0.6667, 0.1782], ["N", 0.3333, 0.1667, 0.1782], ["N", 0.5, 0.5, 0.1782], ["N", 0.6667, 0.8333, 0.1782], ["N", 0.5, 0.0, 0.1782], ["N", 0.6667, 0.3333, 0.1782], ["N", 0.8333, 0.6667, 0.1782], ["N", 0.8333, 0.1667, 0.1782], ["Ga", 0.0, 0.5, 0.2195], ["Ga", 0.1667, 0.8333, 0.2195], ["Ga", 0.0, 0.0, 0.2195], ["Ga", 0.1667, 0.3333, 0.2195], ["Ga", 0.3333, 0.6667, 0.2195], ["Ga", 0.3333, 0.1667, 0.2195], ["Ga", 0.5, 0.5, 0.2195], ["Ga", 0.6667, 0.8333, 0.2195], ["Ga", 0.5, 0.0, 0.2195], ["Ga", 0.6667, 0.3333, 0.2195], ["Ga", 0.8333, 0.6667, 0.2195], ["Ga", 0.8333, 0.1667, 0.2195], ["N", 0.1667, 0.6667, 0.233], ["N", 0.3333, 1.0, 0.233], ["N", 0.1667, 0.1667, 0.233], ["N", 0.3333, 0.5, 0.233], ["N", 0.5, 0.8333, 0.233], ["N", 0.5, 0.3333, 0.233], ["N", 0.6667, 0.6667, 0.233], ["N", 0.8333, 1.0, 0.233], ["N", 0.6667, 0.1667, 0.233], ["N", 0.8333, 0.5, 0.233], ["N", 0.0, 0.8333, 0.233], ["N", 1.0, 0.3333, 0.233], ["H", 0.3333, 1.0, 0.2546], ["H", 0.1667, 0.1667, 0.2546], ["H", 0.3333, 0.5, 0.2546], ["H", 0.5, 0.8333, 0.2546], ["H", 0.6667, 0.6667, 0.2546], ["H", 0.6667, 0.1667, 0.2546], ["H", 0.8333, 0.5, 0.2546], ["H", 0.0, 0.8333, 0.2546], ["H", 1.0, 0.3333, 0.2546], ["O", 0.3507, 0.9938, 0.6741], ["Al", 0.4037, 0.9348, 0.7611], ["Al", 0.2976, 0.2353, 0.8243], ["Al", 0.5066, 0.8944, 0.8349], ["O", 0.2374, 0.9139, 0.765], ["O", 0.7461, 0.869, 0.8769], ["O", 0.8641, 0.8473, 0.9208], ["O", 0.3502, 0.2846, 0.7827], ["Al", 0.1638, 0.5774, 0.7086], ["Al", 0.3602, 0.5314, 0.744], ["O", 0.6571, 0.3499, 0.6328], ["O", 0.8524, 0.0443, 0.9075], ["O", 0.4516, 0.726, 0.8205], ["O", 0.1331, 0.8122, 0.6316], ["B", 0.4507, 0.9033, 0.8967], ["Al", 0.201, 0.8286, 0.6679], ["O", 0.4012, 0.3319, 0.674], ["O", 0.6706, 0.5295, 0.6814], ["O", 0.9546, 0.4461, 0.9629], ["O", 0.2574, 0.7195, 0.6826], ["O", 0.9571, 0.1849, 0.8606], ["O", 0.4355, 0.9312, 0.9623], ["O", 0.1161, 0.4396, 0.683], ["O", 0.318, 0.1966, 0.7342], ["B", 0.0763, 0.2818, 0.7485], ["O", 0.5487, 0.3837, 0.9118], ["Al", 0.9997, 0.3254, 0.9455], ["O", 0.5172, 0.9145, 0.8723], ["O", 0.3334, 0.5022, 0.914], ["Al", 0.3078, 0.9742, 0.9394], ["O", 0.8329, 0.5634, 0.7176], ["O", 0.8974, 0.5498, 0.9129], ["Al", 0.3147, 0.3106, 0.709], ["O", 0.7234, 0.1838, 0.8747], ["B", 0.3426, 0.0258, 0.837], ["O", 0.2114, 0.37, 0.7366], ["Al", 0.0266, 0.358, 0.8746], ["O", 0.2302, 0.9693, 0.8554], ["O", 0.5486, 0.0983, 0.7674], ["O", 0.2463, 0.262, 0.8657], ["O", 0.6632, 0.874, 0.9594], ["B", 0.7829, 0.5614, 0.7956], ["O", 0.5935, 0.2153, 0.7229], ["O", 0.1631, 0.3669, 0.963], ["O", 0.1139, 0.1223, 0.8224], ["O", 0.3112, 0.1709, 0.6305], ["Al", 0.8517, 0.7095, 0.74], ["Al", 0.8782, 0.4774, 0.746], ["O", 0.8483, 0.5974, 0.7686], ["O", 0.7577, 0.3192, 0.7595], ["O", 0.6773, 0.3811, 0.9614], ["Al", 0.0039, 0.8502, 0.9431], ["O", 0.1432, 0.9134, 0.9167], ["O", 0.692, 0.382, 0.8629], ["O", 0.3925, 0.9468, 0.8255], ["O", 0.4266, 0.5846, 0.7786], ["Al", 0.5598, 0.4124, 0.6535], ["B", 0.6327, 0.2098, 0.7508], ["Al", 0.6158, 0.4693, 0.8812], ["O", 0.0215, 0.7656, 0.6737], ["O", 0.8243, 0.1905, 0.6848], ["O", 0.9731, 0.2152, 0.7297], ["O", 0.5296, 0.5326, 0.6323], ["Al", 0.8389, 0.9864, 0.9429], ["Al", 0.7525, 0.2692, 0.6576], ["O", 0.4238, 0.7776, 0.9124], ["B", 0.4334, 0.7102, 0.7922], ["Al", 0.1737, 0.4945, 0.6473], ["Al", 0.0116, 0.2569, 0.6946], ["Al", 0.4364, 0.7927, 0.7022], ["Al", 0.0248, 0.1015, 0.7904], ["O", 0.5197, 0.696, 0.6825], ["O", 0.1894, 0.3496, 0.6331], ["O", 0.1499, 0.2195, 0.6859], ["Al", 0.2396, 0.2413, 0.6531], ["O", 0.9711, 0.9722, 0.9636], ["O", 0.7143, 0.7255, 0.7287], ["O", 0.0437, 0.5255, 0.7347], ["O", 0.3989, 0.1622, 0.8296], ["O", 0.4559, 0.4817, 0.7217], ["O", 0.8541, 0.9827, 0.7963], ["Al", 0.8473, 0.5087, 0.9473], ["O", 0.3827, 0.651, 0.9645], ["O", 0.9968, 0.9658, 0.8779], ["O", 0.8144, 0.4225, 0.6781], ["O", 0.4123, 0.9871, 0.9094], ["O", 0.6429, 0.5123, 0.7966], ["O", 0.0219, 0.3523, 0.9107], ["Al", 0.3324, 0.4829, 0.9489], ["Al", 0.0777, 0.1259, 0.8586], ["Al", 0.3376, 0.4451, 0.861], ["O", 0.3337, 0.6449, 0.7242], ["O", 0.8877, 0.6746, 0.9618], ["O", 0.6979, 0.9816, 0.8324], ["Al", 0.6006, 0.6175, 0.704], ["O", 0.3451, 0.639, 0.6331], ["O", 0.8654, 0.5794, 0.818], ["B", 0.1318, 0.9334, 0.7588], ["O", 0.7211, 0.7795, 0.8235], ["B", 0.7788, 0.5048, 0.6917], ["O", 0.4069, 0.9133, 0.7233], ["O", 0.0125, 0.8546, 0.745], ["Al", 0.8184, 0.9976, 0.6423], ["O", 0.3732, 0.4198, 0.8256], ["O", 0.9786, 0.0303, 0.6298], ["O", 0.873, 0.6952, 0.6317], ["O", 0.163, 0.8775, 0.9644], ["O", 0.1491, 0.0688, 0.7693], ["O", 0.6603, 0.8377, 0.6301], ["O", 0.6031, 0.9726, 0.6941], ["O", 0.5185, 0.5543, 0.8691], ["O", 0.0662, 0.2615, 0.7766], ["B", 0.7437, 0.042, 0.6876], ["B", 0.2823, 0.1891, 0.7613], ["Al", 0.1066, 0.8858, 0.88], ["O", 0.4503, 0.4354, 0.9635], ["Al", 0.8663, 0.5599, 0.8538], ["O", 0.9107, 0.4155, 0.8615], ["Al", 0.5177, 0.6818, 0.6455], ["O", 0.7953, 0.1522, 0.6321], ["O", 0.0245, 0.696, 0.8747], ["O", 0.8756, 0.1579, 0.9604], ["Al", 0.2703, 0.6028, 0.9], ["B", 0.9953, 0.7528, 0.6454], ["O", 0.4513, 0.982, 0.63], ["O", 0.2097, 0.4989, 0.8677], ["B", 0.7661, 0.3135, 0.8667], ["O", 0.7665, 0.6292, 0.87], ["Al", 0.5059, 0.0685, 0.703], ["Al", 0.4858, 0.8154, 0.9476], ["B", 0.7596, 0.913, 0.8165], ["Al", 0.5094, 0.3293, 0.9451], ["B", 0.0241, 0.6272, 0.9001], ["Al", 0.7684, 0.0522, 0.8696], ["O", 0.1463, 0.6456, 0.91], ["O", 0.0357, 0.4964, 0.631], ["O", 0.8098, 0.975, 0.6787], ["O", 0.3816, 0.1557, 0.9577], ["Al", 0.6778, 0.7119, 0.8572], ["O", 0.5726, 0.1548, 0.6671], ["B", 0.4571, 0.0493, 0.6537], ["Al", 0.4723, 0.4642, 0.7947], ["B", 0.8652, 0.9237, 0.896], ["O", 0.4245, 0.7986, 0.7746]]}, "definitions": "The barrier for holes is the channel's valence edge less the insulator's, and that for electrons is the insulator's conduction edge less the channel's. By our own rule, the glass's valence edge passes over one filled level for every 20 anions, which in oxides usually puts it 0.2 to 0.7 eV under the highest, and with nitrogen can put it further. Its conduction edge passes over up to as many empty levels that are spread over fewer than ten atoms.", "run_times": ["r²SCAN and HSE06 on the channel's crystal (4 atoms): 11 s on 16 vCPUs (Intel Xeon).", "melt, quench and vibrations of the glass with PET-MAD, 6 runs (125 atoms): 1,975 to 2,068 s each on 4 vCPUs (AMD EPYC).", "r²SCAN relaxation of the glass in the DFT code, 6 runs (125 atoms): 173 to 475 s each on 16 vCPUs (AMD EPYC, Intel Xeon).", "levels of the glass in the DFT code, once with HSE06 and twice with dielectric-dependent PBE0, 6 runs (125 atoms): 209 to 806 s each on 16 vCPUs (AMD EPYC).", "melt and quench of the insulator on the channel with PET-MAD, 10 runs (312 atoms): 1,537 to 1,995 s each on 16 vCPUs (AMD EPYC).", "r²SCAN relaxation of the stack in the DFT code, 10 runs (402 atoms): 448 to 1,365 s each on 16 vCPUs (AMD EPYC, Intel Xeon)."]}